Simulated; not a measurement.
{"formula": "Sr2ZnSbP", "space_group": "P2_1/m", "property": "point defect", "of": {"defect": "Zn vacancy"}, "method": {"name": "DD-RSH-CAM supercell at one k-point, with the atoms held where r²SCAN+rVV10 left them after a search in PBEsol, and corrected for its size", "program": "Our DFT code for the hybrid's energies, with VASP 6.6.1 for the search and the defect's orbitals, our DFT code for the band gap and the permittivities, and pydefect 0.10.1 for the correction", "known_error": "This sort of defect wasn't checked systematically, but donors' levels deeper than 0.1 eV were 0.4 eV from measured ones on average, and anion vacancies' 0.2 eV. Those checks against measurement, and any on this hybrid's levels in the notes, took its energies from VASP, and weren't repeated with our DFT code's, which are used here."}, "notes": ["Charges from +2 to −2 were calculated, in a supercell of 50 atoms whose images lie 11.1 Å apart. There, at one mean-value k-point, away from Γ, VASP relaxed 30 defect structures with PBEsol, and then, with r²SCAN+rVV10, the best at each charge that the defect held. A relaxation stops, often at its first step in the second functional, once it is predicted to gain under 4 meV more in the first or 8 meV in the second, and that gain is counted. One that runs out of steps may have up to 50 meV left. The size correction (after Kumagai and Oba) uses a static permittivity of 12.8 to 18.1 by axis.", "Only the nearest neighbours are listed, so longer bonds may be left out.", "The remaining notes are on the crystal's structure and ground state.", "Without spin–orbit coupling, a narrow gap in r²SCAN+rVV10 of a compound of Sb, Te, Hg or Tl can be too wide as well as too narrow."], "caution": "Some of these results are doubtful; see the notes after them.", "structure": {"cell": {"a": 7.528, "b": 4.423, "c": 9.309, "beta": 106.76}, "sites": [["Sr", "2e", 0.1894, 0.25, 0.3951], ["Sr", "2e", 0.2263, 0.25, 0.9698], ["Zn", "2e", 0.5143, 0.25, 0.7379], ["Sb", "2e", 0.6901, 0.25, 0.3018], ["P", "2e", 0.8259, 0.25, 0.8234]], "relaxed_in": "r²SCAN+rVV10", "starting_structure": "a calculated one from the Alexandria database"}, "values": {"host_band_gap_eV": 1.13, "stable_charges": [2, 0, -2], "further_charges_may_be_stable": true, "transition_levels": [{"charges": "+2/0", "above_valence_band_eV": 0.15, "below_conduction_band_eV": 0.98}, {"charges": "0/-2", "above_valence_band_eV": 0.54, "below_conduction_band_eV": 0.59}]}, "ground_state": {"method": "r²SCAN+rVV10", "program": "our DFT code", "energy_above_hull_meV_per_atom": 9, "magnetic_order": "none"}, "notes_on_the_results": {"notes": ["VASP then ran DD-RSH-CAM on six of the defect's structures and on the perfect cell, with the atoms held. Those are the states that were stable in r²SCAN or might become so, and the hybrid hasn't tested any other charge. The valence-band top is the perfect cell's highest level, moved by r²SCAN's step from its k-point to the true top, and the gap of 1.1 eV is DD-RSH-CAM's by our DFT code. These values leave out spin–orbit coupling, which narrows the ground state's gap by 0.03 eV. DD-RSH-CAM's share of exact exchange falls from 100% at short range to 11% at long range, which is the inverse of the crystal's electronic permittivity, and is half way between at 0.4 Å. Our DFT code then ran each of VASP's DD-RSH-CAM supercells again, with its own PAW files, starting from VASP's spins, and sought no other spin. The hybrid's energies and forces, the potentials for its size corrections and the perfect cell's levels are all our DFT code's. VASP's runs give only the shapes and heights of the defect's orbitals, which decide whether a state counts, and the atoms' shares of the spin.", "As the Fermi level rises through the gap, the defect's charge goes from +2 to 0, then −2. (+2/0) lies 0.15 eV above the valence-band top and 0.98 eV below the conduction-band bottom. It takes more than one electron at once (negative U), and there the charge +1 lies 0.12 eV higher. (0/−2) lies 0.54 eV above the valence-band top and 0.59 eV below the conduction-band bottom. It takes more than one electron at once, but there the charge −1 lies 0.00 eV higher, so near that a negative U isn't shown.", "Counting from the valence-band top, the study from r²SCAN+rVV10's energies, in HSE06's gap of 1.0 eV, has (+2/0) at 0.01 eV; (0/−1) at 0.26 eV; (−1/−2) at 0.46 eV. That puts (+2/0) 0.99 eV, (0/−1) 0.73 eV and (−1/−2) 0.54 eV below HSE06's conduction-band bottom. That study's energy at a charge of −1 isn't plain r²SCAN's, whose self-interaction tends to spread a carrier. The trapped hole's energy is taken from its orbital, as calculated in the same structure without that carrier.", "At a charge of −2, its nearest P (at first 2.25 Å away) moves by under 0.05 Å on average, and its 2 nearest Sb (at first 2.66 Å away) move about 0.1 Å outwards. At a charge of 0, one Sb atom nearby moves 1.0 Å towards the site, and then has 1 Zn at 2.68 Å, 1 P at 2.69 Å and 4 Sr at 3.47 to 3.52 Å. At a charge of +2, one P atom nearby moves 1.9 Å, into the empty site, and then has 2 Sb at 2.68 Å.", "With self-interaction taken out, the study in r²SCAN traps a hole 0.46 eV from the valence-band top, at a charge of −1. Methods can differ by half an eV or more on such a carrier, even on one structure.", "At a charge of 0 or above, the vacancy's holes can bond the anions around it in many ways. So further starting structures brought those anions together, or moved one towards the empty site. The most promising new structures, if any, were also relaxed in r²SCAN+rVV10, and count where it finds them clearly lower. A still lower one isn't ruled out. That near the valence-band top, and at so high a charge, (+2/0) may not lie in the gap at all, given the error of the correction for the cell's size."]}, "run_times": {"this_property": ["Our DFT code, r²SCAN DFPT permittivity and Born charges with their ground state (10 atoms, 72 k-points, 216-point k-mesh for the density and further k-points of its own for the field's response): 2.0 min on 16 vCPUs (AMD EPYC).", "Our DFT code, RPA@r²SCAN dielectric matrix at one q-point with its ground state (10 atoms, 2 k-points, 1,238 empty bands, 150 eV screening cutoff): 34 s on 16 vCPUs (Intel Xeon).", "Our DFT code, DD-RSH-CAM single point (10 atoms, 48 k-points): 72 s on 16 vCPUs (Intel Xeon).", "Our DFT code, DD-RSH-CAM's screened stand-in single point with band energies (10 atoms, 48 k-points, bands at 1 k-point): 85 s on 16 vCPUs (Intel Xeon).", "Our DFT code, r²SCAN single point, 2 runs (10 atoms): 16 s (36 k-points) and 20 s (140 k-points) on 4 vCPUs (AMD EPYC).", "Our DFT code, r²SCAN single point with band energies (10 atoms, 72 k-points, bands at 134 k-points): 14 s on 16 vCPUs (AMD EPYC).", "Our DFT code, r²SCAN single point with band energies, 2 runs (10 atoms, 72 k-points): 12 s (bands at 16 k-points) and 14 s (bands at 15 k-points) on 4 vCPUs (AMD EPYC).", "Our DFT code, HSE06 single point with band energies (10 atoms, 48 k-points, bands at 1 k-point): 1.7 min on 16 vCPUs (Intel Xeon).", "Our DFT code, r²SCAN single point with band energies (10 atoms, 72 k-points, bands at 4 k-points): 16 s on 4 vCPUs (Intel Xeon).", "Our DFT code, r²SCAN DFPT Γ-point phonons, permittivity and Born charges with their ground state (10 atoms, 72 k-points, 216-point k-mesh for the density and further k-points of its own for the field's response): 2.6 min on 16 vCPUs (Intel Xeon).", "pydefect, finite-size charge corrections, 38 runs: 1 to 4 s each on 4 vCPUs, summing to 90 s.", "Our DFT code, DD-RSH-CAM single point of a supercell, 7 runs (1 k-point): from 87 s (50 atoms) to 9.0 min (49 atoms, spin-polarised) on 4 vCPUs (Intel Xeon), summing to 31 min.", "Its runs, timed or not, include those on the perfect crystal, and the semilocal search for the defect's structures."]}}